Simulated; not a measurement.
{"formula": "Li2PbGeTe4", "space_group": "Cm", "property": "electric field gradients and quadrupole couplings", "method": {"name": "r²SCAN+rVV10", "program": "dft", "known_error": "In our tests on 74 crystals, 83 quadrupole couplings of various elements lay typically 10% from the measured ones, and within 25% four times in five, though small ones can be far off."}, "notes": ["The gradients are for atoms at rest. Vzz is the tensor's principal value of largest size. A coupling is the size of eQVzz/h, for the isotope's tabulated quadrupole moment Q (Stone, IAEA, INDC(NDS)-0833, 2021). A site's number counts its element's sites in the structure's order.", "Spin–orbit coupling is left out, which can move the gradients at and beside Pb and Te. In our tests it moved some heavy elements' by next to nothing, and Bi's in Bi₂Se₃ by over half.", "We haven't compared a gradient at Pb with measurement, so the known error doesn't cover it.", "The remaining notes are on the crystal's structure and ground state.", "The ground state's two gaps alone don't show whether spin–orbit coupling has inverted the bands.", "Without spin–orbit coupling, the gap in r²SCAN+rVV10 of a compound of Pb, Bi or Po can be far wider than the real one, as it is in PbTe and Bi₂Te₃."], "caution": "Some of these results are doubtful; see the notes after them.", "values": {"sites": {"Li": {"Vzz_1e21_V_per_m2": 0.145, "asymmetry": 0.1, "Vzz_axis": "along a", "isotope": "7Li", "quadrupole_coupling_size_MHz": 0.141, "highest_NQR_line_MHz": 0.07}, "Pb": {"Vzz_1e21_V_per_m2": 7.83, "asymmetry": 0.42}, "Ge": {"Vzz_1e21_V_per_m2": 1.08, "asymmetry": 0.84, "isotope": "73Ge", "quadrupole_coupling_size_MHz": 5.12, "highest_NQR_line_MHz": 0.804}, "Te1": {"Vzz_1e21_V_per_m2": 46.9, "asymmetry": 0.71}, "Te2": {"Vzz_1e21_V_per_m2": 46.7, "asymmetry": 0.72}, "Te3": {"Vzz_1e21_V_per_m2": 52.2, "asymmetry": 0.39}}}, "structure": {"cell": {"a": 8.682, "b": 10.469, "c": 6.817, "beta": 129.08}, "sites": [["Li", "4b", 0, 0.2491, 0], ["Pb", "2a", 0.0505, 0, 0.5623], ["Ge", "2a", 0.4969, 0, 0.4871], ["Te", "2a", 0.1301, 0, 0.0774], ["Te", "2a", 0.5227, 0, 0.8872], ["Te", "4b", 0.1683, 0.2955, 0.4997]], "relaxed_in": "r²SCAN+rVV10", "starting_structure": "a calculated one from the Alexandria database"}, "ground_state": {"method": "r²SCAN+rVV10", "program": "dft", "energy_above_hull_meV_per_atom": 36, "magnetic_order": "none"}, "notes_on_the_results": {"notes": ["Where the asymmetry is near 1, Vzz's sign and axis say little."]}, "run_times": {"this_property": ["r²SCAN+rVV10 single point with electric field gradients (8 atoms, 168 k-points): 61 s on 4 vCPUs (Intel Xeon)."]}}